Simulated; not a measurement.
{"formula": "LiBaAs", "space_group": "P-6m2", "property": "point defect", "of": {"defect": "La on Ba's site"}, "method": {"name": "HSE06 supercell at one k-point, with the atoms held where r²SCAN+rVV10 left them after a search in PBEsol, and corrected for its size", "program": "VASP 6.6.1, with our DFT code for the band gap and the permittivities, and pydefect 0.10.1 for the correction"}, "notes": ["Charges from +1 to −3 were calculated, in a supercell of 48 atoms whose images lie 11.9 Å apart. There, at one mean-value k-point, away from Γ, VASP relaxed 16 defect structures with PBEsol, and then, with r²SCAN+rVV10, the best at each charge that the defect held. A relaxation stops, often at its first step in the second functional, once it is predicted to gain under 4 meV more in the first or 8 meV in the second, and that gain is counted. One that runs out of steps may have up to 50 meV left. The size correction (after Kumagai and Oba) uses a static permittivity of 14 to 31 by axis.", "VASP then ran HSE06 on five of the defect's structures and on the perfect cell, with the atoms held. Those are the states that were stable in r²SCAN or might become so, with any other spin that lay lowest in PBEsol but that neither of the two could hold, and the hybrid hasn't tested any other charge. The valence-band top is the perfect cell's highest level, moved by r²SCAN's step from its k-point to the true top, and the gap of 1.2 eV is HSE06's by our DFT code.", "Where La has a partly filled d or f shell, its levels are less sure, since its structures and spins come from semilocal functionals, and a hybrid too can misplace such a shell.", "Only the nearest neighbours are listed, so longer bonds may be left out.", "The remaining notes are on the crystal's structure and ground state.", "A real form can lie above another if it is made at high pressure or temperature. DFT can also misrank two forms, as r²SCAN puts rutile above anatase, and hcp Co above bcc."], "caution": "Some of these results are doubtful; see the notes after them.", "structure": {"cell": {"a": 4.506, "c": 4.571}, "sites": [["Li", "1a", 0, 0, 0], ["Ba", "1d", "1/3", "2/3", 0.5], ["As", "1e", "2/3", "1/3", 0]], "relaxed_in": "r²SCAN+rVV10", "starting_structure": "a calculated one from the Materials Project"}, "values": {"host_band_gap_eV": 1.22, "stable_charges": null, "transition_levels": [{"charges": "+1/0", "above_valence_band_eV": null, "below_conduction_band_eV": null}]}, "ground_state": {"method": "r²SCAN+rVV10", "program": "our DFT code", "energy_above_hull_meV_per_atom": 44, "magnetic_order": "none"}, "notes_on_the_results": {"notes": ["The study in r²SCAN has these doubts. At a charge of 0 the electron settles on La, whose empty 4f levels r²SCAN puts too low, so that charge's energy and levels aren't settled. The hybrid ran only on its structures, so a level beside a charge of 0 isn't settled here either.", "As the Fermi level rises through the gap, the defect's charge seems to go from +1 to 0. (+1/0) isn't settled, and came out 1.14 eV above the valence-band top and 0.08 eV below the conduction-band bottom. No negative state was found to be stable in the gap (though the crossing (0/−1) lies only 0.11 eV inside the conduction band).", "Counting from the valence-band top, the study from r²SCAN+rVV10's energies, in the same gap, has (+1/0) at 1.11 eV. Not all of that study's levels are settled.", "At a charge of +1, it has 6 As at 3.28 Å, 6 Li at 3.44 Å and 8 Ba at 4.53 Å, where Ba had 6 Li at 3.46 Å, 6 As at 3.46 Å and 8 Ba at 4.51 to 4.57 Å. At a charge of 0, with one unpaired electron and 37% of the atoms' spin on one La, it has 6 Li at 3.26 to 3.50 Å, 6 As at 3.31 to 3.41 Å and 8 Ba at 4.38 to 4.61 Å, where Ba had 6 Li at 3.46 Å, 6 As at 3.46 Å and 8 Ba at 4.51 to 4.57 Å.", "The remaining notes are on the crystal's structure and ground state.", "The crystal lies 44 meV per atom above another structure of this formula, one built by analogy with a form of LiBaP, in space group P6_3/mmc.", "At its size, the gap in r²SCAN+rVV10 is typically 20 to 40% too narrow, by our tests, and can be under half the real one."], "on_the_method": {"known_error": "Twenty donors' levels were 0.13 eV from measured ones on average, but the eight deeper than 0.1 eV were 0.3 off and the worst 1.2."}}, "run_times": {"this_property": ["Our DFT code, r²SCAN single point, 2 runs (3 atoms): 7 s (5×5×5 k-mesh) and 7 s (8×8×8 k-mesh) on 4 vCPUs (AMD EPYC).", "Our DFT code, r²SCAN single point with band energies, 2 runs (3 atoms, 7×7×7 k-mesh): 7 s (bands at 3 k-points) and 11 s (bands at 133 k-points) on 4 vCPUs (AMD EPYC).", "Our DFT code, HSE06 single point with band energies (3 atoms, 6×6×6 k-mesh, bands at 1 k-point): 21 s on 16 vCPUs (AMD EPYC).", "Our DFT code, r²SCAN single point with band energies (3 atoms, 7×7×7 k-mesh, bands at 4 k-points): 8 s on 4 vCPUs (Intel Xeon).", "Our DFT code, r²SCAN DFPT Γ-point phonons, permittivity and Born charges with their ground state (3 atoms, 7×7×7 k-mesh, further k-points of its own for the field's response): 59 s on 4 vCPUs (Intel Xeon).", "pydefect, finite-size charge corrections, 27 runs: 2 to 3 s each on 4 vCPUs (AMD EPYC), summing to 56 s.", "Its runs, timed or not, include those on the perfect crystal, and the semilocal search for the defect's structures."]}}